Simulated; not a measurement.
{"formula": "Sc4ZrCo5", "space_group": "P4/mmm", "property": "magnetocrystalline anisotropy and orbital moments", "method": {"name": "r²SCAN with spin–orbit coupling, in the projected form, by second variation, summed by tetrahedra", "program": "dft", "known_error": "On 20 ferromagnetic metals in our tests, given their measured structures and orders, it had the measured easy direction for 16 and the anisotropy constant within a factor of two for 10, but another order can reverse its sign. r²SCAN has no unique form for spins that can tilt. On 60 random magnets with small cells, in the DFT code but with smearing, older PAW data and coarser k-meshes, the spin–orbit part in its multicollinear form, which we trust less, differed from the projected form's by a median of 21%, and had the other sign for 6. In the projected form, second variation came within 10% of self-consistent runs for 56 of the 58 of those that had both."}, "notes": ["The anisotropy is for 0 K, and includes the dipolar energy. We haven't tested the orbital moments against measurements.", "An element's sites are numbered as they come in the structure.", "The remaining notes are on the crystal's structure and ground state.", "r²SCAN puts the magnetic metals Cr, Fe and Co too low in energy beside many of their compounds, so one that has been made can seem unstable, most of all where that element is among its competing phases.", "r²SCAN can give a metal moments that are too large, or that the real one lacks, and can choose the wrong order."], "structure": {"cell": {"a": 3.157, "c": 15.773}, "sites": [["Sc", "2g", 0, 0, 0.2032], ["Sc", "2g", 0, 0, 0.401], ["Zr", "1a", 0, 0, 0], ["Co", "1d", 0.5, 0.5, 0.5], ["Co", "2h", 0.5, 0.5, 0.0976], ["Co", "2h", 0.5, 0.5, 0.3002]], "relaxed_in": "r²SCAN", "starting_structure": "a calculated one from the Alexandria database"}, "values": {"anisotropy_constant_MJ_per_m3": 0.033, "anisotropy_energy_meV_per_magnetic_atom": 0.0064, "easy_axis": "c", "direction_is_clear_of_the_k_point_error": true, "spin_magnetisation_T": 0.13, "orbital_moments_μB": {"spins along c": {"Sc1": -0.009, "Sc2": -0.009, "Zr": -0.015, "Co1": 0.04, "Co2": 0.043, "Co3": 0.041}, "spins along a": {"Sc1": -0.01, "Sc2": -0.009, "Zr": -0.013, "Co1": 0.04, "Co2": 0.043, "Co3": 0.041}}}, "ground_state": {"method": "r²SCAN", "program": "dft", "energy_above_hull_meV_per_atom": 9, "magnetic_order": "ferromagnetic"}, "notes_on_the_results": {"notes": ["Spin–orbit coupling is added to the collinear state by second variation. In r²SCAN the spin moments within atomic spheres are Sc1 −0.36, Sc2 −0.40, Zr −0.32, Co1 1.16, Co2 1.25, Co3 1.19 μB. The magnetic atoms are taken to be those of Co1, Co2 and Co3.", "The easy axis is c. Spins at right angles to it, along a, cost 0.0064 meV per magnetic atom more, so K = 0.0325 MJ/m³, to within about 0.0068 from the k-points and how they are summed.", "In meV per magnetic atom, the energy along a less that along c is made of +0.0063 from spin–orbit coupling in second variation with smearing, +0.0001 from removing the smearing and +0.0000 from the dipolar fields between the atoms (without a sample's shape). Half the change in each element's spin–orbit energy is Sc −0.0012, Zr +0.0054, Co +0.0023. That splits what two elements cause together equally between them, and would add up to the first part if second order were exact.", "Orbital moments are means over a site's atoms, projected on orthogonalised (Löwdin) atomic orbitals, in second variation, and positive where parallel to the atom's spin.", "The anisotropy field 2|K|/M would be 0.61 T and the hardness 1.52, but no field, magnetic hardness or energy product is given as a value where μ₀M is under 0.2 T.", "The dipolar part is summed over the spin density of the run without spin–orbit coupling. It leaves out each atom's field on itself, taking an atom to be all the points that lie nearest to it.", "In its projected form, r²SCAN sees the spin density only along the direction that is being tested, so a tilt of the spins away from that direction has no exchange field.", "The finest k-mesh has 2,304 points. The directions' energies are summed on it by tetrahedra, which have no smearing but converge more slowly with the k-mesh. The density, the spin and orbital moments and the elements' shares have a Gaussian smearing of 0.1 eV. The PAW data and the cutoff, of 561 eV, are the defaults of the DFT code."]}, "run_times": {"this_property": ["r²SCAN single point (10 atoms, 288 k-points, spin-polarised): 36 s on 4 vCPUs (Intel Xeon).", "NumPy and SciPy, dipolar sum over the spin density: 9 s on 4 vCPUs (Intel Xeon).", "r²SCAN single point with force-theorem magnetic anisotropy, continued from the converged state (10 atoms, 288 k-points, 2,304-point k-mesh for the non-self-consistent bands, spin-polarised): 4.7 min on 4 vCPUs (Intel Xeon).", "Together these used 22 vCPU-minutes."]}}